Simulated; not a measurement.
{"film": "amorphous In–Zn oxide (In:Zn = 1:5)", "defect": "two H in an oxygen vacancy", "method": "Plane-wave PAW DFT in VASP 6.6.1, with the potentials In_d, Ga_d_GW, Zn, O and H, at 450 eV, in a periodic amorphous cell of about 72 metal atoms, made self-consistent at the one k-point (¼, ¼, ¼). Each run begins with a rough one in PBEsol, which in a charged cell gives a BRMIX warning, as it starts from neutral atoms. Every run is a single point at a structure that r²SCAN relaxed in our DFT code, in a cell that a learned potential had quenched. A defect's structure is a minimum from a search about one site. It needn't be the lowest there, nor its charge the stable one. The cell has one defect for about 100 O, and a uniform background cancels any charge. Its O are matched to the perfect film's by the least movement, which also names any vacant site, and a distance from the defect is from the nearest of that site and its H. r²SCAN and LAK are meta-GGAs, and HSE06 is a screened hybrid. A quadrupole coupling, as NMR sees it, is C_Q = eQV_zz/h, where V_zz is the largest principal value in size of the electric field gradient at the nucleus, with the atoms at rest and no spin. η is that tensor's asymmetry, from 0 to 1, and near 1 the sign of C_Q means little. Q is 2.85783 for ²H, −25.58 for ¹⁷O, 772 for ¹¹⁵In, 107 for ⁷¹Ga and 122 for ⁶⁷Zn, in mb (Pyykkö, Mol. Phys. 116, 1328, 2018), the last good to 8%. The cores are frozen, so their polarisation is left out. The atoms described are any H, any hydroxyl's O, the nearest metal to any H on metal and, where electrons are trapped, the nearby metal or pair of metals whose spheres gain most s electrons in r²SCAN. Beside an H, those must also match the metals that hold the electrons in our DFT code. If that leaves no O or no metal, the most changed one is added, which is that within 4 Å whose 1s level the defect moves most, up or down. In, Ga and Zn count as bonded to O within 2.65, 2.35 and 2.5 Å, and to H within 2.45, 2.2 and 2.25, and H to O within 1.3.", "film's_making": "The film is modelled by 6 cubic, periodic and stoichiometric cells of 150 atoms, with no surface and no hydrogen of their own. A learned potential cooled each from a melt, at 30 K/ps from 1,900 to 700 K, at no pressure. Most compositions were cooled more slowly, but those like this one then tend to crystallise. 2 more of this film's cells were dropped for beginning to crystallise. r²SCAN relaxed the cells to zero pressure, though a cube keeps a shear stress of about 1 GPa, and aged them: it put a vacancy (neutral, and +2) or a proton at each O, or a hydride beside each metal atom, relaxed, undid that and relaxed again, and kept any form that was over 0.04 eV lower with no O–O or metal–metal bond. A wider search can still find lower ones. A sputtered or ALD film isn't made so, and its structure may differ.", "known_errors": "Against PySCF's r²SCAN with all electrons in 11 small molecules, the gradients at In, Ga and Zn were on average 10 to 12% too small with the usual potentials, and 2 to 4% with semicore ones, which free the next s and p shells. With either they were about 4% too small at O, and 3% too large at H. In four cells of amorphous InGaZnO₄, semicore potentials raised In's by 10%, Ga's by 9% and Zn's by 4%. No value here is corrected for that. In five defects' cells with the usual potentials, a cutoff of 600 eV or four k-points moved an element's in r²SCAN by under 1% on average. No larger cell was tried, and no second code has repeated a film.", "lab_check": "Against seven measured couplings of Zn, Ga and O in crystalline oxides and hydroxides, r²SCAN's median miss was 20%, which misses our bar of 15%, LAK's 20% and HSE06's 18%. r²SCAN's were 20 to 26% too small at three Ga, 43% at the one Zn, and up to 17% too large at three O. With semicore potentials, which we tried afterwards, its median miss was 18%. We found none at In or H, or in a film.", "series": "Quadrupole couplings: pairs of H in oxygen vacancies in amorphous In–Zn oxide (In:Zn = 1:5)", "cell": {"name": "cell 3, site 128", "atoms_with_no_defect": "In12 Zn60 O78", "side_Å": 12.24, "film's_density_g/cm³": 5.92}, "charge": "0", "hydrogen_is": "two H on metals", "metals_about_the_vacant_site_in_the_perfect_film": "In2Zn2", "atoms_within_4_Å_of_the_defect_or_described_below,_by_their_numbers_in_this_cell,_xyz_in_Å": "the vacant site: 0.34 0.59 -0.18; H 149: 0.00 0.00 0.00; H 150: -0.59 2.39 -0.73; Zn 48: 0.36 -0.94 1.27; Zn 31: 0.90 2.57 -0.06; In 11: -1.77 1.04 -0.37; O 105: 0.30 3.14 -2.78; O 72: 0.54 4.48 0.15; O 112: 1.48 1.96 1.70; Zn 46: 0.04 4.71 -1.77; O 86: -1.83 1.80 1.58; Zn 56: -1.10 2.10 -3.47; O 99: -1.35 -1.30 2.11; In 2: 2.71 0.26 -1.70; O 100: -1.77 0.47 -2.46; O 118: 0.79 -2.69 0.47; O 107: 2.50 2.25 -1.09; Zn 41: 0.27 -2.53 -1.41; O 80: 1.21 -1.12 -2.42; O 145: 3.17 -0.65 0.15; O 139: -3.66 2.04 -1.30; Zn 44: 2.83 0.40 1.84; Zn 61: -0.99 5.06 1.11; O 76: -1.75 -2.60 -1.09; Zn 19: -0.18 2.46 2.58; O 87: 1.58 -0.75 2.86; O 98: -1.66 5.45 -1.66; Zn 14: -2.54 -2.12 0.67; O 135: -3.36 -0.44 -0.07; Zn 40: -1.96 0.36 2.90; Zn 25: -0.47 -0.59 -3.45; Zn 22: 2.72 -2.55 0.47; Zn 69: -3.36 3.05 1.74; O 109: -2.45 3.45 -3.87; O 146: -2.97 4.80 1.01; In 3: 2.28 3.36 -3.09", "nuclei": [{"nucleus": "²H of atom 149", "is": "an H on metal", "neighbours_(and_how_many_O_each_metal_has)": "Zn at 1.63 Å (3 O), In at 2.09 Å (4 O); nearest O at 2.82 and 2.85 Å", "C_Q_MHz": {"r²SCAN": 0.058, "LAK": 0.06, "HSE06": 0.06}, "η": {"r²SCAN": 0.25, "LAK": 0.25, "HSE06": 0.26}}, {"nucleus": "²H of atom 150", "is": "an H on metal", "neighbours_(and_how_many_O_each_metal_has)": "Zn at 1.65 Å (3 O), In at 1.83 Å (4 O); nearest O at 2.35 and 2.53 Å", "C_Q_MHz": {"r²SCAN": 0.07, "LAK": 0.072, "HSE06": 0.072}, "η": {"r²SCAN": 0.39, "LAK": 0.39, "HSE06": 0.39}}, {"nucleus": "¹⁷O of atom 105", "is": "the most changed O within 4 Å", "neighbours_(and_how_many_O_each_metal_has)": "Zn at 1.87 Å (4 O), Zn at 1.89 Å (4 O), In at 2.02 Å (6 O)", "from_the_defect_Å": 2.35, "in_the_perfect_film": "Zn at 1.90 Å (4 O), Zn at 1.90 Å (4 O), In at 2.09 Å (6 O)", "moved_from_there_Å": 0.6, "in_the_perfect_film_in_r²SCAN": {"C_Q_MHz": 2.55, "η": 0.64}, "C_Q_MHz": {"r²SCAN": 4.53, "LAK": 4.27, "HSE06": 4.71}, "η": {"r²SCAN": 0.51, "LAK": 0.49, "HSE06": 0.53}}, {"nucleus": "⁶⁷Zn of atom 48", "is": "the nearest metal to an H on metal", "neighbours": "O at 1.94, 1.97 and 2.01 Å; H at 1.63 Å; nearest metal Zn at 2.86 Å", "from_the_defect_Å": 1.63, "in_the_perfect_film": "O at 1.98, 1.98, 1.99 and 2.00 Å; nearest metal Zn at 2.94 Å", "moved_from_there_Å": 0.27, "in_the_perfect_film_in_r²SCAN": {"C_Q_MHz": 6.4, "η": 0.91}, "C_Q_MHz": {"r²SCAN": -9.1, "LAK": -9.4, "HSE06": -9.4}, "η": {"r²SCAN": 0.95, "LAK": 0.94, "HSE06": 0.91}}, {"nucleus": "⁶⁷Zn of atom 31", "is": "the nearest metal to an H on metal", "neighbours": "O at 1.94, 1.95 and 1.95 Å; H at 1.65 Å; nearest metal Zn at 2.85 Å", "from_the_defect_Å": 1.65, "in_the_perfect_film": "O at 1.95, 1.95, 1.97 and 2.01 Å; nearest metal Zn at 2.81 Å", "moved_from_there_Å": 0.45, "in_the_perfect_film_in_r²SCAN": {"C_Q_MHz": 19.8, "η": 0.21}, "C_Q_MHz": {"r²SCAN": -12.6, "LAK": -12.9, "HSE06": -12.8}, "η": {"r²SCAN": 0.9, "LAK": 0.87, "HSE06": 0.84}}], "other_atoms_within_4_Å": {"columns": "the atom (and its neighbours), its distance from the defect in Å, C_Q in MHz in the perfect film in r²SCAN, the same here in r²SCAN, LAK and HSE06, and η here in r²SCAN", "rows": ["In 11 (4 O and 2 H, was 5 O) 1.83 350 303 302 320 0.23", "O 72 (InZn3) 2.53 2.55 2.15 2.07 2.22 0.18", "O 112 (Zn4) 2.59 3.00 -2.00 -1.89 -2.06 0.53", "Zn 46 (4 O) 2.61 -22.7 26.0 26.5 26.6 0.61", "O 86 (InZn3) 2.69 -2.52 -1.49 1.39 -1.55 0.97", "Zn 56 (4 O) 2.80 20.1 22.2 22.6 22.5 0.28", "O 99 (Zn4) 2.82 -2.16 -2.24 -2.16 -2.27 0.39", "In 2 (5 O) 2.83 246 252 248 263 0.34", "O 100 (InZn3) 2.85 -2.19 -2.12 -1.98 -2.22 0.53", "O 118 (Zn4) 2.85 1.57 1.54 1.50 1.54 0.93", "O 107 (In2Zn2) 2.87 -2.13 2.70 2.60 2.76 0.78", "Zn 41 (4 O) 2.91 16.0 15.0 15.3 15.3 0.15", "O 80 (InZn3) 2.93 -2.67 -3.28 -3.09 -3.48 0.78", "O 145 (InZn3) 3.10 2.46 2.12 2.02 2.17 0.12", "O 139 (InZn3) 3.14 -2.15 -1.58 -1.48 -1.70 0.54", "Zn 44 (4 O) 3.21 30.4 16.9 17.2 17.2 0.72", "Zn 61 (4 O) 3.27 14.7 19.3 19.6 19.6 0.81", "O 76 (InZn3) 3.32 1.66 1.53 1.50 1.46 0.49", "Zn 19 (4 O) 3.34 -21.1 16.2 16.6 16.6 0.25", "O 87 (Zn4) 3.36 -0.88 -2.77 -2.67 -2.85 0.27", "O 98 (InZn3) 3.36 -1.84 2.28 2.15 2.31 0.66", "Zn 14 (4 O) 3.38 -17.2 -18.3 -18.6 -19.0 0.65", "O 135 (InZn3) 3.39 2.63 -2.46 -2.35 -2.56 0.74", "Zn 40 (4 O) 3.52 -10.6 -13.5 -13.8 -14.1 0.31", "Zn 25 (4 O) 3.53 10.6 8.4 8.5 8.7 0.88", "Zn 22 (4 O) 3.76 23.7 25.0 25.6 25.2 0.16", "Zn 69 (4 O) 3.77 -13.5 -11.3 -11.6 -11.8 0.24", "O 109 (Zn4) 3.79 -1.64 -1.76 -1.71 -1.78 0.59", "O 146 (InZn3) 3.81 2.11 2.00 1.86 2.04 0.20", "In 3 (6 O) 3.84 -257 -340 -341 -360 0.31"]}, "run_times": ["r²SCAN ground state, with core levels and field gradients, in VASP, 2 runs (150 to 151 atoms): 383 to 428 s each on 16 vCPUs (AMD EPYC).", "LAK ground state, with core levels and field gradients, in VASP (151 atoms): 460 s on 16 vCPUs (Intel Xeon).", "HSE06 ground state, with core levels and field gradients, in VASP (151 atoms): 1,945 s on 16 vCPUs (AMD EPYC)."]}